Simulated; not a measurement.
{"formula": "Sr2Ga7Ge", "space_group": "P-4m2", "property": "relaxed structure and formation energy", "method": {"name": "r²SCAN", "program": "dft", "known_error": "On alloys and other crystals with few anions or none in our tests, it missed measured formation enthalpies by 0.05 eV per atom and volumes by 1.5% on average. Its competing phases and elements may have used any of our builds. Put on one zero, their energies agreed within 0.13 meV per atom in nine of ten, but about one magnetic run in fifty ended in another state."}, "notes": ["A learned potential took the relaxation's first steps, and DFT finished it. No distortion of lower symmetry was looked for, except any that an order of spins or orbitals brings, so the crystal may be unstable against one.", "The hull is built from a list of measured and predicted phases of these elements, in the same method. Most of those were relaxed by a learned potential and then loosely by DFT, which in a few left the potential's cell as it was.", "The states at the Fermi level are averaged over about 0.1 eV.", "A label such as Ga1 counts that element's sites, in the structure's order.", "The formation energy is relative to fcc Sr (ferromagnetic in r²SCAN, unlike the real metal; the moments lower that metal by about 8 meV per Sr atom), α-Ga and diamond Ge.", "Our list of phases has no other structure of this formula, so none was compared."], "values": {"formation_energy_eV_per_atom": -0.441, "energy_above_hull_meV_per_atom": 25, "cohesive_energy_eV_per_atom": 3.18, "band_gap_eV": 0.0, "states_at_fermi_level_per_eV_per_atom": 0.2, "unenhanced_sommerfeld_coefficient_mJ_per_K2_per_mol_of_atoms": 0.47, "density_g_per_cm3": 5.76, "volume_Å3_per_atom": 21.21, "magnetic_order": "none", "dimensions_of_bonding": 3, "is_polar": false, "nearest_neighbours_Å": {"Ga–Ga": 2.51, "Ga–Ge": 2.63, "Sr–Ga": 3.42}, "neighbours": {"Sr": "14 Ga (8 at 3.42, 2 at 3.45 and 4 at 3.46 Å) and 2 Ge at 3.45 Å", "Ga1 and Ga2": "8 Ga (4 at 2.64 and 4 at 3.18 Å) and 4 Sr at 3.46 Å [distorted cuboctahedron]", "Ga3": "4 Ga at 2.63 Å, 4 Ge at 3.18 Å and 4 Sr at 3.45 Å [distorted cuboctahedron]", "Ga4": "3 Ga (1 at 2.51 and 2 at 2.63 Å), 2 Ge at 2.63 Å and 4 Sr at 3.42 Å", "Ga5": "5 Ga (1 at 2.51 and 4 at 2.64 Å) and 4 Sr at 3.42 Å", "Ge": "8 Ga (4 at 2.63 and 4 at 3.18 Å) and 4 Sr at 3.45 Å [distorted cuboctahedron]"}, "lowest_mixture_of_other_formulas": [{"formula": "SrGa4", "space_group": "I4/mmm", "share_of_atoms": 0.792, "formation_energy_eV_per_atom": -0.479, "structure_is_from": "the Materials Project"}, {"formula": "Sr3Ga4Ge6", "space_group": "C2/m", "share_of_atoms": 0.108, "formation_energy_eV_per_atom": -0.468, "structure_is_by_analogy": true}, {"formula": "SrGa2Ge3", "space_group": "Cmc2_1", "share_of_atoms": 0.1, "formation_energy_eV_per_atom": -0.362, "structure_is_by_analogy": true}], "energy_above_that_mixture_meV_per_atom": 25}, "structure": {"cell": {"a": 4.499, "c": 10.479}, "sites": [["Sr", "2g", 0, 0.5, 0.2509], ["Ga", "1a", 0, 0, 0], ["Ga", "1b", 0.5, 0.5, 0], ["Ga", "1c", 0.5, 0.5, 0.5], ["Ga", "2g", 0, 0.5, 0.6294], ["Ga", "2g", 0, 0.5, 0.8689], ["Ge", "1d", 0, 0, 0.5]], "relaxed_in": "r²SCAN", "before_relaxation": {"source": "a calculated one from the Alexandria database", "space_group": "P-4m2", "cell": {"a": 4.526, "c": 10.713}, "sites": [["Sr", "2g", 0, 0.5, 0.2478], ["Ga", "1a", 0, 0, 0], ["Ga", "1b", 0.5, 0.5, 0], ["Ga", "1c", 0.5, 0.5, 0.5], ["Ga", "2g", 0, 0.5, 0.632], ["Ga", "2g", 0, 0.5, 0.8698], ["Ge", "1d", 0, 0, 0.5]]}}, "notes_on_the_results": {"notes": ["The relaxed crystal is itself among the listed phases, one from Alexandria.", "No moments survive from a start with parallel spins."]}, "run_times": {"relaxation_and_ground_state": ["The learned potential PET-MAD, first guess at the structure, which DFT may not use (10 atoms): 12 s on 4 vCPUs (AMD EPYC).", "r²SCAN single point, 4 runs (10 atoms): from 9 s (144 k-points, light settings) to 19 s (432 k-points) on 4 vCPUs (AMD EPYC), summing to 57 s.", "r²SCAN relaxation (10 atoms, 192 k-points, 5 steps): 10 s on 16 vCPUs (AMD EPYC).", "r²SCAN single point with band energies (10 atoms, 216 k-points, bands at 121 k-points): 13 s on 16 vCPUs (AMD EPYC).", "Together these used 11 vCPU-minutes."]}}